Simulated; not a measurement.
{"formula": "C12H11BrO2", "space_group": "P2_1", "property": "band gap", "method": {"name": "HSE06, without phonons or spin–orbit coupling, but for the values that name the coupling", "program": "dft", "known_error": "In our tests on crystals of molecules or rare-gas atoms, HSE06's gap was 2 to 4.6 eV narrower than our G₀W₀'s and 3.8 narrower than one measured band gap, though 0.3 above one edge of absorption."}, "notes": ["Coordinates of k are in the reciprocal axes of the conventional cell."], "structure": {"cell": {"a": 5.401, "b": 8.893, "c": 10.921, "beta": 91.05}, "sites": [["C", "2a", 0.0083, 0.0079, 0.105], ["C", "2a", 0.0357, 0.9242, 0.7251], ["C", "2a", 0.0428, 0.4485, 0.7802], ["C", "2a", 0.0901, 0.5658, 0.3112], ["C", "2a", 0.1199, 0.8274, 0.2723], ["C", "2a", 0.1448, 0.616, 0.9486], ["C", "2a", 0.2031, 0.8469, 0.4045], ["C", "2a", 0.2493, 0.5, 0.718], ["C", "2a", 0.2912, 0.5743, 0.3881], ["C", "2a", 0.3504, 0.6637, 0.8852], ["C", "2a", 0.3703, 0.7157, 0.4391], ["C", "2a", 0.4046, 0.6079, 0.77], ["H", "2a", -0.0441, 0.4139, 0.1753], ["H", "2a", 0.0593, 0.3268, 0.3138], ["H", "2a", 0.0414, 0.8439, 0.4639], ["H", "2a", 0.1022, 0.6617, 0.0377], ["H", "2a", 0.1704, 0.97, 0.0565], ["H", "2a", 0.227, 0.9263, 0.6937], ["H", "2a", 0.2903, 0.4553, 0.6282], ["H", "2a", 0.2962, 0.9545, 0.419], ["H", "2a", 0.2838, 0.8143, 0.215], ["H", "2a", 0.3766, 0.4705, 0.4194], ["H", "2a", 0.5619, 0.6495, 0.7203], ["O", "2a", 0.018, 0.1863, 0.7402], ["O", "2a", 0.4505, 0.2303, 0.4902], ["Br", "2a", 0.4397, 0.3122, 0.0434]], "relaxed_in": "r²SCAN+rVV10", "starting_structure": "a measured one from the Crystallography Open Database"}, "values": {"band_gap_eV": 4.32, "gap_type": "indirect", "valence_top_at": "zone-boundary point k = (0.5, 0, 0)", "conduction_bottom_at": "zone-boundary point k = (0.5, 0, −0.5)", "least_direct_gap_eV": 4.37, "least_direct_gap_at": "zone-boundary point k = (0.5, 0, −0.5)", "band_gap_with_spin_orbit_eV": 4.32}, "ground_state": {"method": "r²SCAN+rVV10", "program": "dft", "energy_above_hull_meV_per_atom": 212, "band_gap_eV": 3.36, "magnetic_order": "none"}, "notes_on_the_results": {"notes": ["At their nearest, the two edges' k-points lie 0.29 Å⁻¹ apart.", "Spin–orbit coupling doesn't change the gap in r²SCAN on this structure, and so is taken not to change HSE06's.", "The remaining notes are on the crystal's structure and ground state.", "Its volume ends 8% smaller than in the measured structure from which it began. The calculation leaves out thermal and zero-point expansion."]}, "run_times": {"this_property": ["HSE06 single point with band energies (52 atoms, 18 k-points, bands at 6 k-points): 40 s on 16 vCPUs (AMD EPYC).", "r²SCAN single point, 2 runs (52 atoms): 8 s (24 k-points) and 19 s (72 k-points) on 16 vCPUs (AMD EPYC).", "r²SCAN single point with band energies, 2 runs (52 atoms, 24 k-points): 12 s (bands at 5 k-points) and 24 s (bands at 54 k-points) on 16 vCPUs (AMD EPYC).", "r²SCAN+SOC single point with band energies (52 atoms, 24 k-points, with a search for the band edges over many further k-points): 2.0 min on 16 vCPUs (AMD EPYC).", "Together these used 59 vCPU-minutes.", "Of these, the runs added for a study of the band edges with spin–orbit coupling (methods run: r²SCAN, r²SCAN+SOC) used 49 vCPU-minutes.", "A calculation may also rest on runs that weren't added for it."]}}